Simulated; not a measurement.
{"formula": "Mn3CrS6", "space_group": "R-3", "property": "band gap", "method": {"name": "HSE06, without phonons or spin–orbit coupling", "program": "dft", "known_error": "In our tests HSE06 and r²SCAN disagreed on which magnets are half-metals, as on Co₂MnSi and Co₂FeSi, and we have no test of one spin's gap against measurement."}, "notes": ["HSE06 exaggerates a metal's splitting of the spins, and can make a half-metal of one that really has no such gap, or no moments.", "The calculation keeps the crystal's symmetry, so it could miss a gap that needs orbitals or charges to order, or atoms to pair.", "The remaining notes are on the crystal's structure and ground state.", "Without a U, r²SCAN can turn an insulating sulfide or selenide with moments into a metal, as r²SCAN did GaV₄S₈ in our tests, though most such metals had no gap in HSE06 either.", "r²SCAN can give a metal moments that are too large, or that the real one lacks, and can choose the wrong order."], "caution": "The crystal's structure or ground state is in some doubt; see the notes after the results.", "values": {"band_gap_eV": 0.0, "gap_of_one_spin_eV": 2.6}, "structure": {"cell": {"a": 6.081, "c": 17.095}, "sites": [["Mn", "3a", 0, 0, 0], ["Mn", "6c", 0, 0, 0.323], ["Cr", "3b", 0, 0, 0.5], ["S", "18f", 0.0031, 0.3176, 0.5873]], "relaxed_in": "r²SCAN", "starting_structure": "a calculated one from the Alexandria database"}, "ground_state": {"method": "r²SCAN", "program": "dft", "energy_above_hull_meV_per_atom": 72, "band_gap_eV": 0.0, "magnetic_order": "ferromagnetic"}, "notes_on_the_results": {"notes": ["It is a half-metal in HSE06: the minority spin has a gap of 2.60 eV, with the Fermi level about 1.1 eV above the gap's lower edge.", "In r²SCAN it is a half-metal too.", "The remaining notes are on the crystal's structure and ground state.", "The Mn ions lie on a symmetry axis and, by a rough count from the net moment, may have their d level partly filled, and no run started from a Jahn–Teller distortion that alternates from ion to ion. So r²SCAN could have missed a gap that needs such a distortion, or an order of the orbitals or charges."]}, "run_times": {"this_property": ["HSE06 single point with band energies, 2 runs (10 atoms, 98 k-points, bands at 11 k-points, spin-polarised): 4.8 to 6.8 min each on 16 vCPUs.", "PBEsol+U single point, 6 runs (10 atoms, 16 k-points, spin-polarised): 2 to 16 s each on 4 vCPUs, summing to 54 s.", "PBEsol+U search for the lowest filling of the orbitals (10 atoms, 16 k-points, spin-polarised, light settings): 68 s on 4 vCPUs (Intel Xeon Platinum 8488C).", "Together these used 3.2 vCPU-hours."]}}